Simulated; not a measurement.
{"series": "Ti(N(CH3)2)2(Cp)* → Ti(N(CH3)2)(Cp)* + N(CH3)2* (Cp is cyclopentadienyl, C5H5), on the clean faces of conductors", "what_changes": "the face", "about": "These values are gathered from the members' own records, and the series may have further members that aren't given here. A pair of members is compared in the methods that have both. The methods disagree on it if two put it in opposite orders, each by more than any stated margin, and it's otherwise too close to tell if one is within that margin. Signs are counted likewise. A percentage is null where the mean size is within the margin. Agreement between methods doesn't show that they're right.", "quantities": [{"quantity": "the reaction's energy, in eV", "methods_and_checks": ["Plane-wave PAW DFT. rev-vdW-DF2 made the structures and vibrations, from starts that learned potentials proposed, and r²SCAN+rVV10, optB88-vdW and RPBE are single points on those structures. optB88-vdW is close kin to rev-vdW-DF2, so their agreement shows little, and RPBE has no dispersion, so it binds large fragments too weakly. A star marks what is adsorbed. Each fragment is alone in its cell on a clean face, where a film that grows is crowded and rough. Energies are electronic, with no zero-point energy unless they say so. Against 9 binding energies of H, O and small molecules on Ru, Rh and Ir, derived from measurements, the mean absolute error was 0.33 eV (29% of the mean size) in rev-vdW-DF2, 0.49 (43%) in r²SCAN+rVV10, 0.33 (29%) in optB88-vdW and 0.29 (25%) in RPBE. In rev-vdW-DF2, all of them were too strong. RPBE's error is mostly that of NH₃ and two alkanes, which it binds too weakly or not at all. In rev-vdW-DF2, 7 differences between them of over 0.2 eV (0.61 on average) were 25% off, and 100% had the right sign. So rev-vdW-DF2 missed our pass mark (0.2 eV and 25%, with differences under 50% off and 85% right in sign). Trends between faces are barely tested. No measured case had a halogen, a precursor or a large ligand, or was on Mo or a compound. In all 26 whole reactions that were checked against tabulated enthalpies (of metal halides, carbonyls and RuO₄), all four methods put the way from the gaseous precursor to the film too far uphill, by a mean 1.6 to 1.9 eV a molecule (47% to 57% of the mean size). Their spread doesn't show this error, and how it's shared among the steps is unknown."], "members": [{"member": "Al₃Ti(110)", "note": "Ti(N(CH3)2)2(Cp)* has a moment in r²SCAN+rVV10 that differs from rev-vdW-DF2's by over 2 μB, so that energy may include the slab's own magnetism.", "rev-vdW-DF2": -0.46, "r²SCAN+rVV10": -0.41, "optB88-vdW": -0.42, "RPBE": -0.65}, {"member": "C49-TiSi₂(021)", "rev-vdW-DF2": -0.89, "r²SCAN+rVV10": -0.89, "optB88-vdW": -0.83, "RPBE": -0.87}, {"member": "C54-TiSi₂(111)", "rev-vdW-DF2": -0.63, "r²SCAN+rVV10": -0.66, "optB88-vdW": -0.55, "RPBE": -0.73}, {"member": "C54-TiSi₂(131)", "rev-vdW-DF2": -0.53, "r²SCAN+rVV10": -0.47, "optB88-vdW": -0.52, "RPBE": -0.86}, {"member": "TiN(100)", "rev-vdW-DF2": 0.55, "r²SCAN+rVV10": 0.49, "optB88-vdW": 0.53, "RPBE": 0.03}, {"member": "TiSi(210)", "rev-vdW-DF2": -0.16, "r²SCAN+rVV10": -0.1, "optB88-vdW": -0.09, "RPBE": -0.37}, {"member": "γ-TiAl(110)", "note": "Ti(N(CH3)2)(Cp)* has a moment, but r²SCAN+rVV10 would make the whole slab a magnet. So that method ran without spin, and its energy includes rev-vdW-DF2's change with spin, of -0.02 eV. Ti(N(CH3)2)(Cp)* has a moment in RPBE that differs from rev-vdW-DF2's by over 2 μB, so that energy may include the slab's own magnetism.", "rev-vdW-DF2": -0.3, "r²SCAN+rVV10": -0.26, "optB88-vdW": -0.28, "RPBE": -0.54}], "agreement": {"margin": 0.05, "all methods but RPBE": {"on_each_member's_sign": {"agree": 7, "disagree": 0}, "on_each_pair's_order": {"agree": 20, "disagree": 0, "too_close_to_tell": 1}}, "all methods": {"on_each_member's_sign": {"agree": 6, "disagree": 0, "too_close_to_tell": 1}, "on_each_pair's_order": {"agree": 19, "disagree": 1, "too_close_to_tell": 1}}, "r²SCAN+rVV10 against rev-vdW-DF2": {"on_each_member's_sign": {"agree": 7, "disagree": 0}, "on_each_pair's_order": {"agree": 21, "disagree": 0}, "mean_difference": 0.0171, "mean_absolute_difference_as_percent_of_the_mean_size": 8.5, "mean_absolute_difference_in_changes_between_members_as_percent_of_their_mean_size": 10.7}, "optB88-vdW against rev-vdW-DF2": {"on_each_member's_sign": {"agree": 7, "disagree": 0}, "on_each_pair's_order": {"agree": 20, "disagree": 0, "too_close_to_tell": 1}, "mean_difference": 0.0371, "mean_absolute_difference_as_percent_of_the_mean_size": 8.5, "mean_absolute_difference_in_changes_between_members_as_percent_of_their_mean_size": 8.4}, "RPBE against rev-vdW-DF2": {"on_each_member's_sign": {"agree": 6, "disagree": 0, "too_close_to_tell": 1}, "on_each_pair's_order": {"agree": 19, "disagree": 1, "too_close_to_tell": 1}, "mean_difference": -0.224, "mean_absolute_difference_as_percent_of_the_mean_size": 45.7, "mean_absolute_difference_in_changes_between_members_as_percent_of_their_mean_size": 38.8}}}, {"quantity": "the barrier, as the rise from the reactants to the highest of them, the top and the products, in eV", "methods_and_checks": ["Plane-wave PAW DFT. rev-vdW-DF2 made the structures and vibrations, from starts that learned potentials proposed, and r²SCAN+rVV10, optB88-vdW and RPBE are single points on those structures. optB88-vdW is close kin to rev-vdW-DF2, so their agreement shows little, and RPBE has no dispersion, so it binds large fragments too weakly. A star marks what is adsorbed. Each fragment is alone in its cell on a clean face, where a film that grows is crowded and rough. Energies are electronic, with no zero-point energy unless they say so. Against 15 barriers of small molecules on Ru, Rh, Ir and NiAl, derived from measurements (three are those of functionals that match molecular beams, one of them RPBE), the mean absolute error was 0.41 eV (46% of the mean size) in rev-vdW-DF2, 0.50 (55%) in r²SCAN+rVV10, 0.35 (39%) in optB88-vdW and 0.16 (18%) in RPBE. On average rev-vdW-DF2 put the 7 from the gas 0.56 eV (77%) too low, the 5 splittings on the surface 0.29 eV (31%) too low and the 3 recombinations 0.28 eV (22%) too high. In rev-vdW-DF2, 29 differences between them of over 0.2 eV (0.87 on average) were 58% off, and 86% had the right sign. So rev-vdW-DF2 missed our pass mark (0.2 eV and 25%, with differences under 50% off and 85% right in sign). RPBE met it. Trends between faces are barely tested. No measured case had a halogen, a precursor or a large ligand, or was on Mo or a silicide. In all 26 whole reactions that were checked against tabulated enthalpies (of metal halides, carbonyls and RuO₄), all four methods put the way from the gaseous precursor to the film too far uphill, by a mean 1.6 to 1.9 eV a molecule (47% to 57% of the mean size). Their spread doesn't show this error, and how it's shared among the steps is unknown."], "members": [{"member": "Al₃Ti(110)", "note": "Ti(N(CH3)2)2(Cp)* has a moment in r²SCAN+rVV10 that differs from rev-vdW-DF2's by over 2 μB, so that energy may include the slab's own magnetism.", "rev-vdW-DF2": 0.55, "r²SCAN+rVV10": 0.53, "optB88-vdW": 0.55, "RPBE": 0.41}, {"member": "C49-TiSi₂(021)", "note": "On a rigid slab the saddle has no imaginary mode, so its lowest one is left out of the rates.", "rev-vdW-DF2": 0.16, "r²SCAN+rVV10": 0.21, "optB88-vdW": 0.13, "RPBE": 0.04}, {"member": "C54-TiSi₂(111)", "rev-vdW-DF2": 0.32, "r²SCAN+rVV10": 0.37, "optB88-vdW": 0.3, "RPBE": 0.15}, {"member": "C54-TiSi₂(131)", "note": "In DFT a rough band between a minimum of the reactants and one of the products showed no saddle above both, so the top is the highest minimum on it.", "rev-vdW-DF2": 0.13, "r²SCAN+rVV10": 0.18, "optB88-vdW": 0.13, "RPBE": 0.01}, {"member": "TiN(100)", "rev-vdW-DF2": 1.32, "r²SCAN+rVV10": 1.26, "optB88-vdW": 1.28, "RPBE": 0.98}, {"member": "TiSi(210)", "rev-vdW-DF2": 0.37, "r²SCAN+rVV10": 0.43, "optB88-vdW": 0.37, "RPBE": 0.15}, {"member": "γ-TiAl(110)", "note": "Ti(N(CH3)2)(Cp)* has a moment, but r²SCAN+rVV10 would make the whole slab a magnet. So that method ran without spin, and its energy includes rev-vdW-DF2's change with spin, of -0.02 eV. Ti(N(CH3)2)(Cp)* has a moment in RPBE that differs from rev-vdW-DF2's by over 2 μB, so that energy may include the slab's own magnetism. The top has a moment, but r²SCAN+rVV10 would make the whole slab a magnet. So that method ran without spin, and its energy includes rev-vdW-DF2's change with spin, of -0.05 eV. The top has a moment in RPBE that differs from rev-vdW-DF2's by over 2 μB, so that energy may include the slab's own magnetism. The top had the program's warning on its electronic state: unconfirmed state.", "rev-vdW-DF2": 0.6, "r²SCAN+rVV10": 0.71, "optB88-vdW": 0.59, "RPBE": 0.39}], "agreement": {"margin": 0.05, "all methods but RPBE": {"on_each_member's_sign": {"agree": 7, "disagree": 0}, "on_each_pair's_order": {"agree": 18, "disagree": 0, "too_close_to_tell": 3}}, "all methods": {"on_each_member's_sign": {"agree": 5, "disagree": 0, "too_close_to_tell": 2}, "on_each_pair's_order": {"agree": 18, "disagree": 0, "too_close_to_tell": 3}}, "r²SCAN+rVV10 against rev-vdW-DF2": {"on_each_member's_sign": {"agree": 7, "disagree": 0}, "on_each_pair's_order": {"agree": 18, "disagree": 0, "too_close_to_tell": 3}, "mean_difference": 0.0343, "mean_absolute_difference_as_percent_of_the_mean_size": 11.6, "mean_absolute_difference_in_changes_between_members_as_percent_of_their_mean_size": 14.3}, "optB88-vdW against rev-vdW-DF2": {"on_each_member's_sign": {"agree": 7, "disagree": 0}, "on_each_pair's_order": {"agree": 18, "disagree": 0, "too_close_to_tell": 3}, "mean_difference": -0.0143, "mean_absolute_difference_as_percent_of_the_mean_size": 2.9, "mean_absolute_difference_in_changes_between_members_as_percent_of_their_mean_size": 4.3}, "RPBE against rev-vdW-DF2": {"on_each_member's_sign": {"agree": 5, "disagree": 0, "too_close_to_tell": 2}, "on_each_pair's_order": {"agree": 18, "disagree": 0, "too_close_to_tell": 3}, "mean_difference": -0.189, "mean_absolute_difference_as_percent_of_the_mean_size": 38.3, "mean_absolute_difference_in_changes_between_members_as_percent_of_their_mean_size": 19.9}}}]}